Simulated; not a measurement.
{"formula": "ZrBi", "space_group": "Cmcm", "property": "surface energy and work function", "of": {"face": "(0 1 0)", "termination": "Bi, with 2 Bi at 0.36 Å beneath it as cut"}, "method": {"name": "r²SCAN on a slab", "program": "dft", "known_error": "In our r²SCAN tests, work functions were 0.2 eV too low on average and up to 0.7 (37 faces of 16 crystals), and five elements' mean surface energies within 21% of measurement; compounds' are untested."}, "notes": ["The surface stress is rough: in our test on one face of a metal, it went from 0.8 to 1.9 N/m with the mesh and the thickness.", "The cut breaks 14.2 Zr–Bi (3.02 to 3.23 Å) and 7.1 Bi–Bi (3.38 Å) bonds per nm², for the two new faces together.", "The slab is bare and stoichiometric. A learned potential (PET-OMat) chose its cut and starting positions, from which r²SCAN relaxed it. A reconstruction may have been missed, and no other thickness was tried.", "The values leave out spin–orbit coupling."], "values": {"surface_energy_J_per_m2": 0.68, "work_function_eV": 4.33, "tensile_surface_stress_averaged_over_directions_N_per_m": 2.1, "outer_atoms_move_out_from_slab_middle_A": {"Bi": 0.07}}, "structure": {"cell": {"a": 3.883, "b": 10.844, "c": 14.461}, "sites": [["Zr", "4c", 0, 0.1122, 0.25], ["Zr", "8f", 0, 0.4287, 0.109], ["Bi", "4c", 0, 0.8261, 0.25], ["Bi", "8f", 0, 0.141, 0.0499]], "relaxed_in": "r²SCAN", "starting_structure": "a measured one from the Crystallography Open Database", "slab": {"atoms": 24, "thickness_A": 10.8, "surface_cell": {"a": 3.88, "b": 14.46, "gamma": 90.0}}}, "ground_state": {"method": "r²SCAN", "program": "dft", "energy_above_hull_meV_per_atom": 0, "magnetic_order": "none"}, "run_times": {"this_property": ["The learned potential PET-OMat, first guess at the structure, which DFT may not use (12 atoms): 10 s on 4 vCPUs (AMD EPYC).", "The learned potential PET-OMat, screening and relaxations of candidate slabs, 3 runs (at most 112 atoms): from 25 s (1 face) to 4.0 min (14 faces) on 16 vCPUs, summing to 5.5 min.", "r²SCAN relaxation in a fixed cell, 3 runs (cell with vacuum): from 27 s (12 atoms, 100 k-points, 6 steps) to 73 s (36 atoms, 30 k-points, 5 steps) on 16 vCPUs (AMD EPYC), summing to 2.2 min.", "r²SCAN single point, 6 runs: from 17 s (12 atoms, 196 k-points, cell with vacuum) to 76 s (36 atoms, 56 k-points, cell with vacuum) on 16 vCPUs (AMD EPYC), summing to 4.3 min.", "Together these used 3.2 vCPU-hours.", "These runs were for 3 cuts of its faces together."]}}